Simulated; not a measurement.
{"series": "Crystals in Pnma with 4 Lu, 4 Ni and 4 X in the primitive cell: Hall coefficients", "what_changes": "the element X, and at times its site or the structure's type", "about": "These values are gathered from the members' own records, and the series may have further members that aren't given here. A pair of members is compared in the methods that have both. The methods disagree on it if two put it in opposite orders, each by more than any stated margin, and it's otherwise too close to tell if one is within that margin. Signs are counted likewise. A percentage is null where the mean size is within the margin. Agreement between methods doesn't show that they're right.", "quantities": [{"quantity": "the mean weak-field Hall coefficient at 295 K, for equal mean free paths, in 1e-10 m³/C", "methods_and_checks": ["Plane-wave PAW DFT, on perfect crystals at zero pressure, some of which may really be disordered, or stable only at another pressure or temperature. The main method is r²SCAN. Every method takes the main one's 0 K lattice. The transport is semiclassical, and the scattering isn't calculated: all states are assumed to have equal paths. The mean is a third of the Hall tensor's trace, and is negative for electrons. Our Hall coefficients missed their lab check, which was fixed beforehand for equal paths. In 15 nonmagnetic compounds at room temperature, two of them silicides and none an aluminide, the main method's differed from the measured ones by a median 59%, with one sign wrong, and 5 of 14 elements' signs were wrong too. For equal times the compounds' differed by 57%, with no sign wrong. With the phonons' own scattering they differed by 39%, with no sign wrong, in the 14 that gave a value. Most of the measurements are of films or were read off figures, and three doubtful ones were left out. Other studies of three of our worst misses, which we looked for only afterwards, differ from those used by up to tenfold and lie nearer to ours, so these figures may overstate our errors up to twofold."], "members": [{"member": "LuNiGa (Pnma)", "note": "In HSE06 the program warned of a possible lower state, with a gap or unpaired spins, though true metals can get that warning too. None was searched for. In r²SCAN its ρλ differs 2.2-fold between directions, so a polycrystal's Hall coefficient can lie far from this mean.", "r²SCAN": -1.9, "PBEsol": -1.38, "LAK": -2.7, "HSE06": -2.26, "r²SCAN with spin–orbit coupling": -1.91}, {"member": "LuNiGe (Pnma)", "note": "In HSE06 the program warned of a possible lower state, with a gap or unpaired spins, though true metals can get that warning too. None was searched for. In r²SCAN its ρλ differs 2.3-fold between directions, so a polycrystal's Hall coefficient can lie far from this mean.", "r²SCAN": 2.6, "PBEsol": 2.38, "LAK": 2.68, "HSE06": 2.48, "r²SCAN with spin–orbit coupling": 2.6}, {"member": "LuNiSn (Pnma)", "note": "In HSE06 the program warned of a possible lower state, with a gap or unpaired spins, though true metals can get that warning too. None was searched for.", "r²SCAN": 2.15, "PBEsol": 2.11, "LAK": 2.24, "HSE06": 1.97, "r²SCAN with spin–orbit coupling": 2.15}], "agreement": {"margin": 0.05, "all methods": {"on_each_member's_sign": {"agree": 3, "disagree": 0}, "on_each_pair's_order": {"agree": 3, "disagree": 0}}, "PBEsol against r²SCAN": {"on_each_member's_sign": {"agree": 3, "disagree": 0}, "on_each_pair's_order": {"agree": 3, "disagree": 0}, "mean_difference": 0.0867, "mean_absolute_difference_as_percent_of_the_mean_size": 11.7, "mean_absolute_difference_in_changes_between_members_as_percent_of_their_mean_size": 16.4}, "LAK against r²SCAN": {"on_each_member's_sign": {"agree": 3, "disagree": 0}, "on_each_pair's_order": {"agree": 3, "disagree": 0}, "mean_difference": -0.21, "mean_absolute_difference_as_percent_of_the_mean_size": 14.6, "mean_absolute_difference_in_changes_between_members_as_percent_of_their_mean_size": 19.8}, "HSE06 against r²SCAN": {"on_each_member's_sign": {"agree": 3, "disagree": 0}, "on_each_pair's_order": {"agree": 3, "disagree": 0}, "mean_difference": -0.22, "mean_absolute_difference_as_percent_of_the_mean_size": 9.9, "mean_absolute_difference_in_changes_between_members_as_percent_of_their_mean_size": 5.3}, "r²SCAN with spin–orbit coupling against r²SCAN": {"on_each_member's_sign": {"agree": 3, "disagree": 0}, "on_each_pair's_order": {"agree": 3, "disagree": 0}, "mean_difference": -0.00333, "mean_absolute_difference_as_percent_of_the_mean_size": 0.2, "mean_absolute_difference_in_changes_between_members_as_percent_of_their_mean_size": 0.2}}}, {"quantity": "the mean weak-field Hall coefficient at 295 K, for equal relaxation times, in 1e-10 m³/C", "methods_and_checks": ["Plane-wave PAW DFT, on perfect crystals at zero pressure, some of which may really be disordered, or stable only at another pressure or temperature. The main method is r²SCAN. Every method takes the main one's 0 K lattice. The transport is semiclassical, and the scattering isn't calculated: all states are assumed to have equal times. The mean is a third of the Hall tensor's trace, and is negative for electrons. Our Hall coefficients missed their lab check, which was fixed beforehand for equal paths. In 15 nonmagnetic compounds at room temperature, two of them silicides and none an aluminide, the main method's differed from the measured ones by a median 59%, with one sign wrong, and 5 of 14 elements' signs were wrong too. For equal times the compounds' differed by 57%, with no sign wrong. With the phonons' own scattering they differed by 39%, with no sign wrong, in the 14 that gave a value. Most of the measurements are of films or were read off figures, and three doubtful ones were left out. Other studies of three of our worst misses, which we looked for only afterwards, differ from those used by up to tenfold and lie nearer to ours, so these figures may overstate our errors up to twofold."], "members": [{"member": "LuNiGa (Pnma)", "note": "In HSE06 the program warned of a possible lower state, with a gap or unpaired spins, though true metals can get that warning too. None was searched for. In r²SCAN its ρλ differs 2.2-fold between directions, so a polycrystal's Hall coefficient can lie far from this mean.", "r²SCAN": -1.5, "PBEsol": -1.43, "LAK": -1.51, "HSE06": -1.64, "r²SCAN with spin–orbit coupling": -1.49}, {"member": "LuNiGe (Pnma)", "note": "In HSE06 the program warned of a possible lower state, with a gap or unpaired spins, though true metals can get that warning too. None was searched for. In r²SCAN its ρλ differs 2.3-fold between directions, so a polycrystal's Hall coefficient can lie far from this mean.", "r²SCAN": 3.14, "PBEsol": 3.08, "LAK": 3.03, "HSE06": 2.94, "r²SCAN with spin–orbit coupling": 3.17}, {"member": "LuNiSn (Pnma)", "note": "In HSE06 the program warned of a possible lower state, with a gap or unpaired spins, though true metals can get that warning too. None was searched for.", "r²SCAN": 3.24, "PBEsol": 3.24, "LAK": 3.17, "HSE06": 3.15, "r²SCAN with spin–orbit coupling": 3.34}], "agreement": {"margin": 0.05, "all methods": {"on_each_member's_sign": {"agree": 3, "disagree": 0}, "on_each_pair's_order": {"agree": 3, "disagree": 0}}, "PBEsol against r²SCAN": {"on_each_member's_sign": {"agree": 3, "disagree": 0}, "on_each_pair's_order": {"agree": 3, "disagree": 0}, "mean_difference": 0.00333, "mean_absolute_difference_as_percent_of_the_mean_size": 1.6, "mean_absolute_difference_in_changes_between_members_as_percent_of_their_mean_size": 2.7}, "LAK against r²SCAN": {"on_each_member's_sign": {"agree": 3, "disagree": 0}, "on_each_pair's_order": {"agree": 3, "disagree": 0}, "mean_difference": -0.0633, "mean_absolute_difference_as_percent_of_the_mean_size": 2.4, "mean_absolute_difference_in_changes_between_members_as_percent_of_their_mean_size": 2.1}, "HSE06 against r²SCAN": {"on_each_member's_sign": {"agree": 3, "disagree": 0}, "on_each_pair's_order": {"agree": 3, "disagree": 0}, "mean_difference": -0.143, "mean_absolute_difference_as_percent_of_the_mean_size": 5.5, "mean_absolute_difference_in_changes_between_members_as_percent_of_their_mean_size": 2.3}, "r²SCAN with spin–orbit coupling against r²SCAN": {"on_each_member's_sign": {"agree": 3, "disagree": 0}, "on_each_pair's_order": {"agree": 3, "disagree": 0}, "mean_difference": 0.0467, "mean_absolute_difference_as_percent_of_the_mean_size": 1.8, "mean_absolute_difference_in_changes_between_members_as_percent_of_their_mean_size": 1.9}}}, {"quantity": "the transverse magnetoresistance at 295 K, in 10 T and for a path of 10 nm, in %", "methods_and_checks": ["Plane-wave PAW DFT, on perfect crystals at zero pressure, some of which may really be disordered, or stable only at another pressure or temperature. The main method is r²SCAN. Every method takes the main one's 0 K lattice. The transport is semiclassical, and the scattering isn't calculated: all states are assumed to have equal paths. It's a mean over three axes at right angles, and has no lab check."], "members": [{"member": "LuNiGa (Pnma)", "note": "In HSE06 the program warned of a possible lower state, with a gap or unpaired spins, though true metals can get that warning too. None was searched for.", "r²SCAN": 2.2, "PBEsol": 2.2, "LAK": 2.1, "HSE06": 2.1, "r²SCAN with spin–orbit coupling": 2.9}, {"member": "LuNiGe (Pnma)", "note": "In HSE06 the program warned of a possible lower state, with a gap or unpaired spins, though true metals can get that warning too. None was searched for.", "r²SCAN": 2.1, "PBEsol": 2.2, "LAK": 2.1, "HSE06": 2.0, "r²SCAN with spin–orbit coupling": 2.9}, {"member": "LuNiSn (Pnma)", "note": "In HSE06 the program warned of a possible lower state, with a gap or unpaired spins, though true metals can get that warning too. None was searched for.", "r²SCAN": 2.3, "PBEsol": 2.3, "LAK": 2.3, "HSE06": 2.2, "r²SCAN with spin–orbit coupling": 3.1}], "agreement": {"margin": 0.01, "all methods": {"on_each_member's_sign": {"agree": 3, "disagree": 0}, "on_each_pair's_order": {"agree": 2, "disagree": 0, "too_close_to_tell": 1}}, "PBEsol against r²SCAN": {"on_each_member's_sign": {"agree": 3, "disagree": 0}, "on_each_pair's_order": {"agree": 2, "disagree": 0, "too_close_to_tell": 1}, "mean_difference": 0.0333, "mean_absolute_difference_as_percent_of_the_mean_size": 1.5, "mean_absolute_difference_in_changes_between_members_as_percent_of_their_mean_size": 50.0}, "LAK against r²SCAN": {"on_each_member's_sign": {"agree": 3, "disagree": 0}, "on_each_pair's_order": {"agree": 2, "disagree": 0, "too_close_to_tell": 1}, "mean_difference": -0.0333, "mean_absolute_difference_as_percent_of_the_mean_size": 1.5, "mean_absolute_difference_in_changes_between_members_as_percent_of_their_mean_size": 50.0}, "HSE06 against r²SCAN": {"on_each_member's_sign": {"agree": 3, "disagree": 0}, "on_each_pair's_order": {"agree": 3, "disagree": 0}, "mean_difference": -0.1, "mean_absolute_difference_as_percent_of_the_mean_size": 4.5, "mean_absolute_difference_in_changes_between_members_as_percent_of_their_mean_size": 0.0}, "r²SCAN with spin–orbit coupling against r²SCAN": {"on_each_member's_sign": {"agree": 3, "disagree": 0}, "on_each_pair's_order": {"agree": 2, "disagree": 0, "too_close_to_tell": 1}, "mean_difference": 0.767, "mean_absolute_difference_as_percent_of_the_mean_size": 34.8, "mean_absolute_difference_in_changes_between_members_as_percent_of_their_mean_size": 50.0}}}]}